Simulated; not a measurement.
{"formula": "MnRh4Ga3", "space_group": "R-3m", "property": "relaxed structure and formation energy", "method": {"name": "r²SCAN", "program": "dft", "known_error": "On magnetic metals in our tests, it missed measured formation enthalpies by 0.08 eV per atom and volumes by 2% on average. Its competing phases and elements may have used any of our builds. Put on one zero, their energies agreed within 0.13 meV per atom in nine of ten, but about one magnetic run in fifty ended in another state."}, "notes": ["A learned potential took the relaxation's first steps, and DFT finished it. No distortion of lower symmetry was looked for, except any that an order of spins or orbitals brings, so the crystal may be unstable against one.", "The hull is built from a list of measured and predicted phases of these elements, in the same method. Most of those were relaxed by a learned potential and then loosely by DFT, which in a few left the potential's cell as it was.", "In our tests the cohesive energies of 22 transition metals missed by 0.4 eV per atom on average, and a compound carries its elements' errors in proportion.", "The states at the Fermi level are averaged over about 0.1 eV.", "A label such as Rh1 counts that element's sites, in the structure's order.", "The formation energy is relative to antiferromagnetic δ-Mn (lower in r²SCAN than its usual form), fcc Rh and α-Ga.", "r²SCAN can give a metal moments that are too large, or that the real one lacks, and can choose the wrong order."], "caution": "Some of these results are doubtful; see the notes after them.", "structure": {"cell": {"a": 4.256, "c": 20.811}, "sites": [["Mn", "3a", 0, 0, 0], ["Rh", "6c", 0, 0, 0.1275], ["Rh", "6c", 0, 0, 0.378], ["Ga", "3b", 0, 0, 0.5], ["Ga", "6c", 0, 0, 0.2535]], "relaxed_in": "r²SCAN", "before_relaxation": {"source": "a guess, made by putting other elements into another crystal's structure, and relaxing or resizing it with learned potentials", "space_group": "R-3m", "cell": {"a": 4.264, "c": 20.823}, "sites": [["Mn", "3a", 0, 0, 0], ["Rh", "6c", 0, 0, 0.1274], ["Rh", "6c", 0, 0, 0.378], ["Ga", "3b", 0, 0, 0.5], ["Ga", "6c", 0, 0, 0.2538]]}}, "values": {"formation_energy_eV_per_atom": -0.741, "energy_above_hull_meV_per_atom": 0, "cohesive_energy_eV_per_atom": 4.93, "band_gap_eV": 0.0, "states_at_fermi_level_per_eV_per_atom": 0.17, "unenhanced_sommerfeld_coefficient_mJ_per_K2_per_mol_of_atoms": 0.4, "density_g_per_cm3": 10.31, "volume_Å3_per_atom": 13.6, "magnetic_order": "ferromagnetic", "kind_of_order_is_decided_in_this_method": true, "net_moment_μB_per_formula_unit": 4.65, "dimensions_of_bonding": 3, "is_polar": false, "nearest_neighbours_Å": {"Rh–Ga": 2.54, "Mn–Rh": 2.63}, "neighbours": {"Mn": "8 Rh (6 at 2.63 and 2 at 2.65 Å) and 6 Ga at 2.97 Å", "Rh1": "7 Ga (3 at 2.59, 1 at 2.62 and 3 at 2.65 Å), 1 Mn at 2.65 Å and 6 Rh (3 at 2.95 and 3 at 3.00 Å)", "Rh2": "5 Ga (1 at 2.54, 3 at 2.56 and 1 at 2.59 Å), 3 Mn at 2.63 Å and 6 Rh (3 at 3.00 and 3 at 3.08 Å)", "Ga1": "8 Rh (2 at 2.54 and 6 at 2.59 Å) [cube]", "Ga2": "8 Rh at 2.56 to 2.65 Å and 3 Mn at 2.97 Å"}, "shortest_distances_of_other_pairs_Å": {"Ga–Ga": 3.05}, "lowest_mixture_of_other_formulas": [{"formula": "MnRh6Ga5", "space_group": "Cmmm", "share_of_atoms": 0.5, "formation_energy_eV_per_atom": -0.741, "structure_is_from": "Alexandria"}, {"formula": "MnRh3Ga2", "space_group": "P-3m1", "share_of_atoms": 0.5, "formation_energy_eV_per_atom": -0.729, "structure_is_by_analogy": true}], "energy_above_that_mixture_meV_per_atom": -6}, "notes_on_the_results": {"notes": ["Learned potentials relaxed some other structures of this formula and put them higher, and DFT didn't calculate them, so one may still be lower. The nearest is in space group Pmmm, and is estimated to lie about 25 meV per atom higher.", "The relaxed crystal is itself among the listed phases, one built by analogy with a form of DyRh₄Ga₃."]}, "run_times": {"relaxation_and_ground_state": ["The learned potential PET-OMat, first guess at the structure, which DFT may not use (8 atoms): 10 s on 4 vCPUs (AMD EPYC).", "r²SCAN single point, 5 runs (8 atoms, spin-polarised): from 10 s (108 k-points) to 34 s (864 k-points) on 4 vCPUs (AMD EPYC), summing to 98 s.", "r²SCAN single point, 6 runs (spin-polarised): from 9 s (16 atoms, 256 k-points, light settings) to 28 s (32 atoms, 128 k-points, light settings) on 16 vCPUs (AMD EPYC), summing to 1.7 min.", "r²SCAN relaxation, 2 runs (spin-polarised): 12 s (8 atoms, 392 k-points, 5 steps) and 19 s (16 atoms, 432 k-points, 4 steps) on 16 vCPUs (AMD EPYC).", "r²SCAN single point (16 atoms, 432 k-points, spin-polarised): 94 s on 16 vCPUs (AMD EPYC).", "r²SCAN relaxation (16 atoms, 432 k-points, spin-polarised, 4 steps): 3.4 min on 16 vCPUs (AMD EPYC).", "r²SCAN single point with band energies (8 atoms, 864 k-points, bands at 213 k-points, spin-polarised): 19 s on 16 vCPUs (AMD EPYC).", "Together these used 2.1 vCPU-hours."]}}